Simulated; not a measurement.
{"formula": "Sr2FeNbO6", "space_group": "P2_1/c", "property": "refractive index and optical absorption", "method": {"name": "r²SCAN+U by independent particles, moved to HSE06's gap, without excitons, local fields, phonons or spin–orbit coupling", "program": "dft", "known_error": "We have no test on magnets, and in our tests on 54 other crystals with direct gaps over 1.2 eV, it missed the refractive index measured below the gap by 3% on average."}, "notes": ["In a magnet one shift for all transitions is crude, and those within an ion's own shell, which colour many such crystals, are missing.", "The onsets share the error of HSE06's gap. In our tests on 44 magnetic insulators of 3d metals, HSE06 missed the measured gap, mostly an edge of absorption, by 0.7 eV on average, and was usually too wide.", "The remaining notes are on the crystal's structure and ground state.", "In our tests on oxides, the gap in r²SCAN with a U missed measured ones by 0.5 eV on average, and was about as often too wide as too narrow.", "r²SCAN+U can choose the wrong magnetic order, or give one to a crystal that really has none."], "structure": {"cell": {"a": 5.634, "b": 5.613, "c": 9.724, "beta": 125.41}, "sites": [["Sr", "4e", 0.2472, 0.0097, 0.7496], ["Fe", "2a", 0, 0, 0], ["Nb", "2d", 0.5, 0, 0.5], ["O", "4e", 0.2125, 0.2333, 0.4745], ["O", "4e", 0.2414, 0.7373, 0.4743], ["O", "4e", 0.3016, 0.0037, 0.2523]], "relaxed_in": "r²SCAN+U (U = 2.5 eV on Fe)", "starting_structure": "a calculated one from the Alexandria database"}, "values": {"refractive_index_at_long_wavelengths": 2.16, "electronic_permittivity": 4.66, "refractive_index_at_589_nm": 2.24, "birefringence_at_long_wavelengths": 0.01, "birefringence_at_589_nm": 0.01, "abbe_number": 19, "onset_of_direct_absorption_at_1_per_μm_eV": 3.62, "onset_above_band_gap_eV": 0.1, "onset_of_direct_absorption_at_10_per_μm_eV": 4.17, "direct_absorption_at_589_nm_per_μm": 0, "efficiency_of_an_ideal_solar_cell_0.5_μm_thick_by_direct_absorption_percent": 0.9}, "ground_state": {"method": "r²SCAN+U", "program": "dft", "energy_above_hull_meV_per_atom": 0, "magnetic_order": "antiferromagnetic"}, "notes_on_the_results": {"notes": ["Every transition is moved up by 0.94 eV, which makes the least direct gap 3.54 eV, as in HSE06. The band gap in HSE06 is 3.51 eV, and without phonons nothing is absorbed between the two.", "The transition across r²SCAN+U's least direct gap is weak: its Kane energy 2|p|²/m is 0.11 eV, as a mean over polarisations. The first transition at that point whose mean Kane energy is 1 eV or more lies 1.09 eV higher.", "Some polarisation reaches 1 per μm at 3.58 eV, and at 3.74 eV all of them do, a spread of 0.16 eV.", "Up to 11 eV, the mean ε₂, smoothed, has peaks of 7.5 at 5.0 eV, 5.9 at 6.3 eV and 5.1 at 10.1 eV."]}, "run_times": {"this_property": ["HSE06 single point with band energies (40 atoms, 18 k-points, bands at 5 k-points, spin-polarised): 13 min on 32 vCPUs (AMD EPYC).", "r²SCAN+U single point with independent-particle optics, 2 runs (40 atoms, 80 k-points, spin-polarised): 43 s (1 k-point for the optics, 141 empty bands) and 36 min (191 empty bands) on 16 vCPUs (AMD EPYC).", "Together these used 16 vCPU-hours."]}}